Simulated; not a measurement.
{"material": "amorphous Zr₇₄B₁₇Si₉", "family": "amorphous metals", "design": {"base": "Zr", "second": "B", "second_percent": 17, "third": "Si", "third_percent": 9, "fourth": null, "fourth_percent": 0}, "nominal_atomic_percent": {"B": 17.0, "Si": 9.0, "Zr": 74.0}, "method": "One cell of this glass, which learned potentials quenched from the melt and DFT then relaxed. One cell's values scatter about the glass's. So fast a quench leaves more disorder than a real glass has, and the composition may really crystallise or unmix. VASP then calculated the cells in r²SCAN at one k-point, without spin. A cell counts as relaxed if no force is over 0.15 eV/Å. A learned potential proposes how the ions follow a strain, and directions in which it slides are pinned. That can leave one cell's modulus a fifth too high. The moduli are Voigt's averages, an upper bound. Neighbours are counted within the mean of their solid-angle shells (but within 0.4 Å of the sum of their covalent radii for a pair of B or P with B, Si, P or Ge), and their means are over the atoms. The mean bond length averages each kind of bond's median. The formation energy is from the elements' crystals and molecules, whose runs had their own cutoff and k-meshes, with no correction.", "check_against_measurements": {"summary": "Against measurements on amorphous metals, this method's mean error, and its root-mean-square error in a change, were: density 3% high and 9% (31 cases); Young's modulus 9% low and 17% (58 cases, and 2 with no value). Over amorphous materials of all sorts, they were 1% high and 2% for 50 bond lengths, and 1% high and 13% for 53 coordination numbers. No formation energy or thermal conductivity was compared. Magnetisations were compared almost only for alloys rich in Fe, Co and Ni. The spins start parallel, so a dilute alloy can keep a moment here and really be no ferromagnet, as Co₄₅Y₅₅ did, with 0.12 T.", "properties": {"density": {"bar": "missed, with an error in a change of 9%, against a bar of 5.5% and 80% for predicting no change", "least_change_taken_as_resolved": "10%"}, "Young's modulus": {"bar": "missed, with an error in a change of 17% (20% among films), against a bar of 11% and 81% for predicting no change", "least_change_taken_as_resolved": "22%"}}}, "caution": "Some of these results are doubtful; see the notes after them.", "atoms_in_the_cell": {"B": 16, "Si": 9, "Zr": 72}, "density_g_per_cm3": 6.107, "mean_coordination": 11.753, "mean_bond_length_angstrom": 3.028, "formation_energy_ev_per_atom": -0.231, "failures": ["It gave no elastic constants. The learned potential, which proposes the ions' moves, kept sliding into other minima."], "structure_from_the_learned_potential": {"cubic_cell_side_angstrom": 12.427, "positions_angstrom": {"B": [[6.337, 2.513, 8.353], [0.43, 8.915, 0.212], [5.71, 1.94, 2.97], [5.419, 10.799, 4.155], [4.085, 10.588, 11.703], [0.569, 3.41, 3.236], [0.88, 11.271, 2.743], [1.223, 6.553, 2.559], [5.21, 11.126, 5.804], [7.535, 7.761, 1.247], [8.95, 11.918, 11.436], [10.633, 5.365, 12.294], [9.833, 0.339, 5.279], [8.518, 7.157, 4.178], [3.841, 8.94, 11.824], [8.416, 0.467, 0.333]], "Si": [[1.162, 3.465, 6.664], [4.796, 7.524, 7.634], [1.481, 1.424, 12.102], [4.754, 3.921, 0.52], [0.536, 11.931, 10.709], [1.703, 10.295, 5.7], [9.26, 8.057, 2.276], [9.399, 8.422, 9.32], [11.229, 0.638, 6.935]], "Zr": [[8.572, 10.405, 0.892], [3.26, 0.061, 10.372], [1.804, 11.046, 0.594], [2.038, 4.384, 1.568], [6.491, 12.169, 2.38], [6.811, 5.049, 11.33], [6.707, 9.495, 6.79], [8.007, 2.407, 3.905], [1.355, 8.922, 3.262], [9.185, 7.515, 6.675], [11.438, 2.542, 4.966], [1.899, 9.464, 10.471], [3.449, 5.327, 6.262], [2.989, 11.742, 3.743], [7.904, 10.525, 9.803], [6.968, 7.316, 9.239], [2.678, 2.855, 4.228], [3.82, 6.964, 10.339], [11.104, 9.953, 11.191], [5.089, 4.835, 8.652], [8.296, 5.536, 2.182], [0.461, 11.057, 8.062], [6.221, 8.921, 11.971], [11.678, 5.662, 6.905], [9.407, 3.47, 11.715], [0.441, 6.737, 11.092], [11.911, 11.602, 4.685], [8.619, 1.644, 7.018], [9.476, 9.73, 4.368], [10.971, 0.573, 12.424], [10.946, 3.133, 8.321], [3.638, 2.386, 7.794], [9.767, 10.699, 7.274], [4.804, 9.735, 9.426], [9.697, 0.499, 2.692], [10.573, 0.29, 9.548], [12.255, 3.66, 11.595], [0.98, 1.804, 9.168], [10.285, 5.798, 9.73], [11.91, 8.708, 5.878], [8.014, 4.297, 8.503], [6.398, 6.448, 5.575], [5.346, 4.239, 3.157], [0.978, 5.403, 4.542], [0.604, 1.224, 2.349], [1.525, 0.79, 6.101], [7.127, 2.464, 1.017], [6.724, 8.617, 3.349], [11.689, 6.977, 1.261], [3.454, 11.44, 7.359], [4.367, 9.792, 1.91], [10.917, 3.808, 2.113], [2.873, 3.749, 11.025], [11.38, 10.15, 1.882], [5.366, 2.388, 10.632], [7.991, 1.413, 10.234], [9.034, 7.364, 11.903], [7.569, 11.826, 5.075], [6.081, 0.102, 8.0], [1.516, 5.077, 8.81], [10.836, 6.622, 4.001], [4.083, 8.972, 5.255], [4.971, 0.944, 5.052], [6.102, 3.421, 6.126], [9.056, 4.681, 5.417], [3.577, 6.663, 3.428], [11.908, 8.261, 8.698], [6.178, 12.026, 11.806], [5.294, 6.609, 1.038], [2.141, 8.077, 7.569], [2.342, 7.552, 0.669], [3.932, 1.45, 1.29]]}}, "structure_relaxed_by_dft": {"cubic_cell_side_angstrom": 12.39, "positions_angstrom": {"B": [[6.313, 2.547, 8.393], [0.329, 8.836, 0.094], [5.763, 1.914, 2.833], [5.41, 10.813, 4.082], [4.036, 10.451, 11.672], [0.552, 3.434, 3.101], [0.844, 11.249, 2.74], [1.382, 6.61, 2.596], [5.25, 11.098, 5.769], [7.513, 7.441, 1.018], [9.002, 11.917, 11.392], [10.673, 5.389, 12.325], [9.767, 0.369, 5.261], [8.453, 7.071, 4.12], [3.963, 8.767, 11.796], [8.366, 0.427, 0.351]], "Si": [[1.182, 3.467, 6.676], [4.721, 7.468, 7.571], [1.521, 1.386, 12.046], [4.791, 3.96, 0.509], [0.555, 11.856, 10.682], [1.697, 10.229, 5.728], [9.166, 7.961, 2.23], [9.137, 8.556, 9.153], [11.22, 0.665, 6.949]], "Zr": [[8.576, 10.386, 0.866], [3.269, 12.378, 10.324], [1.843, 11.065, 0.626], [2.099, 4.511, 1.574], [6.573, 12.119, 2.34], [7.019, 5.289, 11.529], [6.708, 9.456, 6.994], [7.941, 2.26, 3.966], [1.336, 8.919, 3.321], [9.17, 7.385, 6.635], [11.448, 2.487, 4.931], [1.9, 9.356, 10.481], [3.409, 5.267, 6.238], [2.972, 11.704, 3.72], [7.83, 10.743, 9.689], [6.933, 7.118, 9.091], [2.612, 2.854, 4.222], [3.814, 6.836, 10.342], [10.947, 10.01, 11.049], [5.045, 4.804, 8.632], [8.252, 5.451, 2.186], [0.462, 10.97, 8.084], [6.327, 8.851, 11.828], [11.639, 5.641, 6.89], [9.447, 3.521, 11.596], [0.214, 6.735, 11.081], [11.862, 11.566, 4.706], [8.525, 1.524, 7.089], [9.454, 9.635, 4.296], [10.958, 0.611, 0.026], [10.992, 3.16, 8.277], [3.631, 2.412, 7.855], [9.769, 10.699, 7.267], [4.751, 9.655, 9.404], [9.701, 0.439, 2.734], [10.575, 0.411, 9.556], [12.286, 3.61, 11.635], [0.987, 1.738, 9.151], [10.061, 5.846, 9.578], [11.834, 8.718, 5.896], [8.072, 4.253, 8.401], [6.422, 6.496, 5.559], [5.308, 4.17, 3.211], [0.921, 5.363, 4.485], [0.554, 1.203, 2.313], [1.549, 0.806, 6.085], [7.143, 2.474, 0.938], [6.692, 8.541, 3.192], [11.679, 6.987, 1.472], [3.47, 11.351, 7.346], [4.401, 9.812, 1.869], [10.828, 3.795, 2.123], [2.816, 3.723, 11.004], [11.361, 10.226, 1.804], [5.305, 2.428, 10.668], [7.944, 1.451, 10.245], [9.313, 7.449, 11.866], [7.552, 11.688, 5.127], [5.905, 0.141, 8.05], [1.501, 5.096, 8.816], [10.746, 6.565, 4.072], [4.161, 8.993, 5.268], [4.996, 0.979, 4.902], [6.084, 3.47, 6.162], [9.053, 4.554, 5.312], [3.663, 6.747, 3.431], [11.697, 8.241, 8.668], [6.055, 12.027, 11.785], [5.125, 6.656, 1.016], [2.057, 8.051, 7.583], [2.28, 7.58, 0.673], [3.95, 1.436, 1.298]]}}, "notes_on_the_results": {"known_limit": "This method's moduli of metallic glasses are probably too high for r²SCAN, because DFT's stresses are taken along the ions' moves that a learned potential proposes. "}, "run_times": ["melt and quench on the learned potential PET-MAD-S 1.6 (with VASP's single points, to correct its pressure), 6 runs (97 to 103 atoms): 4,070 to 9,336 s each on 4 vCPUs (AMD EPYC, Intel Xeon).", "r²SCAN relaxation in VASP, 6 runs (97 to 103 atoms): 2,070 to 3,748 s each on 16 vCPUs (AMD EPYC, Intel Xeon).", "r²SCAN elastic constants in VASP, 5 runs (97 to 103 atoms): 2,156 to 3,153 s each on 16 vCPUs (AMD EPYC, Intel Xeon).", "r²SCAN elastic constants in VASP, with no result: 508 s on 16 vCPUs (Intel Xeon)."]}